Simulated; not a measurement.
{"formula": "Mg8Pt2Sn", "space_group": "C2/m", "property": "electric field gradients and quadrupole couplings", "method": {"name": "r²SCAN", "program": "dft", "known_error": "These runs use's own PAW data, which differ from the ground state's."}, "notes": ["The gradients are for atoms at rest. Vzz is the tensor's principal value of largest size. A coupling is the size of eQVzz/h, for the isotope's tabulated quadrupole moment Q (Stone, IAEA, INDC(NDS)-0833, 2021). A site's number counts its element's sites in the structure's order.", "Spin–orbit coupling is left out, which can move the gradients at and beside Pt and Sn. In our tests it moved some heavy elements' by next to nothing, and Bi's in Bi₂Se₃ by over half.", "We haven't compared a gradient at Pt with measurement, so the known error doesn't cover it."], "caution": "Some of these results are doubtful; see the notes after them.", "structure": {"cell": {"a": 15.835, "b": 4.451, "c": 6.821, "beta": 113.65}, "sites": [["Mg", "4i", 0.1065, 0, 0.4662], ["Mg", "4i", 0.1785, 0, 0.9397], ["Mg", "4i", 0.3062, 0, 0.7074], ["Mg", "4i", 0.4728, 0, 0.2554], ["Pt", "4i", 0.3204, 0, 0.3246], ["Sn", "2a", 0, 0, 0]], "relaxed_in": "r²SCAN", "starting_structure": "a calculated one from the Alexandria database"}, "values": {"sites": {"Mg1": {"Vzz_1e21_V_per_m2": 2.5, "asymmetry": 0.66, "isotope": "25Mg", "quadrupole_coupling_size_MHz": 12.0, "highest_NQR_line_MHz": 3.37}, "Mg2": {"Vzz_1e21_V_per_m2": -1.09, "asymmetry": 0.79, "isotope": "25Mg", "quadrupole_coupling_size_MHz": 5.25, "highest_NQR_line_MHz": 1.44}, "Mg3": {"Vzz_1e21_V_per_m2": -1.32, "asymmetry": 0.96, "isotope": "25Mg", "quadrupole_coupling_size_MHz": 6.35, "highest_NQR_line_MHz": 1.69}, "Mg4": {"Vzz_1e21_V_per_m2": -1.29, "asymmetry": 0.14, "isotope": "25Mg", "quadrupole_coupling_size_MHz": 6.2, "highest_NQR_line_MHz": 1.85}, "Pt": {"Vzz_1e21_V_per_m2": -4.57, "asymmetry": 0.88, "Vzz_axis": "towards a neighbouring Mg"}, "Sn": {"Vzz_1e21_V_per_m2": 6.65, "asymmetry": 0.34}}}, "ground_state": {"method": "r²SCAN", "program": "dft", "energy_above_hull_meV_per_atom": 40, "magnetic_order": "none"}, "notes_on_the_results": {"notes": ["By Löwdin's projections in the DFT code, Pt's d orbitals hold 9.52 electrons, and dxy + dx²−y² − (dxz + dyz)/2 − dz² is +0.01, with z along the axis of Vzz. These counts move charge from anions to cations, so they compare only between sites with like neighbours, and to about 0.03 electron. A positive imbalance makes Vzz more positive, but uneven p orbitals, which aren't counted, often outweigh it.", "The gradient at Pt is what is left of large parts that cancel.", "At Mg1, Mg2, Mg3, Mg4 and Sn, a coarser mesh of k-points may change the gradient by up to a quarter, or by 0.04 × 10²¹ V/m² where it is small.", "Where the asymmetry is near 1, Vzz's sign and axis say little."]}, "run_times": {"this_property": ["r²SCAN single point with electric field gradients (11 atoms, 960 k-points): 2.9 min on 4 vCPUs (Intel Xeon).", "r²SCAN single point with electric field gradients on a coarser k-mesh as a check (11 atoms, 432 k-points): 74 s on 4 vCPUs (Intel Xeon).", "r²SCAN single point (11 atoms, 432 k-points): 14 s on 16 vCPUs (AMD EPYC).", "Together these used 20 vCPU-minutes."]}}